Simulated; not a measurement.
{"formula": "AgIn(BF4)2", "space_group": "P-3", "property": "band gap", "method": {"name": "HSE06, without phonons or spin–orbit coupling, but for the values that name the coupling", "program": "dft", "known_error": "In our tests on ten ionic halides to which it gave 4 to 6 eV, HSE06 was 1.1 to 2.6 eV narrower than the measured band gap."}, "notes": ["The change that spin–orbit coupling makes to the gap is from HSE06 made self-consistent with it."], "structure": {"cell": {"a": 5.005, "c": 8.287}, "sites": [["Ag", "1a", 0, 0, 0], ["In", "1b", 0, 0, 0.5], ["B", "2d", "1/3", "2/3", 0.2515], ["F", "2d", "1/3", "2/3", 0.422], ["F", "6g", 0.0707, 0.3995, 0.1975]], "relaxed_in": "r²SCAN", "starting_structure": "a calculated one from the Alexandria database"}, "values": {"band_gap_eV": 5.0, "gap_type": "indirect", "valence_top_at": "K", "conduction_bottom_at": "A", "least_direct_gap_eV": 5.67, "least_direct_gap_at": "A", "band_gap_with_spin_orbit_eV": 4.99, "least_direct_gap_with_spin_orbit_eV": 5.57}, "ground_state": {"method": "r²SCAN", "program": "dft", "energy_above_hull_meV_per_atom": 48, "band_gap_eV": 4.04, "magnetic_order": "none"}, "run_times": {"this_property": ["HSE06 single point with band energies (12 atoms, 36 k-points, bands at 2 k-points): 12 s on 16 vCPUs (AMD EPYC).", "r²SCAN+SOC single point with band energies (12 atoms, 36 k-points, with a search for the band edges over many further k-points): 10 s on 16 vCPUs (AMD EPYC).", "HSE06+SOC single point with band energies (12 atoms, 36 k-points, bands at 1 k-point): 87 s on 16 vCPUs (AMD EPYC).", "Together these used 29 vCPU-minutes."]}}